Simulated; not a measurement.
{"material": "amorphous Nb₂Zr₂O₉ on monolayer WSe₂", "family": "amorphous insulators on monolayer channels", "design": {"channel": "WSe2", "host": "Zr", "guest": "Nb", "share": 0.5, "nitrogen": 0}, "what": "one periodic stack of amorphous Nb₂Zr₂O₉ and monolayer WSe₂, with two interfaces", "formula": "Nb18W12Zr18H8O85Se24", "method": "A stack is periodic, with one perfect trigonal prismatic sheet of 12 formula units between the two faces of a film of the insulator. The film was melted and quenched alone by the learned potential PET-MAD, with every mass set to 25 u, and four hydrogens on each face, which extra anions balance (two H₂O in an oxide). Restraints kept it within 21 Å, the anions apart, and each hydrogen on an anion near its face. That potential, with D3's dispersion, laid the sheet on the film and set the stack's height. Then r²SCAN+rVV10 relaxed its atoms for up to about eight steps at Γ, and r²SCAN at one other k-point lined up the sheet and the film's middle by the potentials at their atoms. The insulator's edges are medians over 6 cells of the glass alone, which PET-MAD quenched and r²SCAN relaxed. They are from PBE0 with 1/ε∞ of exact exchange, in one snapshot of PET-MAD's zero-point and 300 K vibrations. The sheet is cut from the 2H crystal, as r²SCAN+rVV10 relaxes that. Its edges are the free sheet's in HSE06, each moved as spin–orbit coupling moves r²SCAN's. The code is our DFT code, but for the crystal, the spin–orbit shifts and the glass's ε∞, which are VASP's.", "check_against_measurements": {"summary": "This method failed its check, against 20 barriers for holes by photoemission on MoS₂ and WS₂ of one or more layers. A change of insulator was 1.31 eV off (root mean square), where 0.5 was allowed and predicting no change gives 1.28. The values were 1.0 eV off, and the worst, one each of TiO₂ and ZnO, 2.5 eV. Three changes of channel on silica were 0.95 eV off, against 0.57. Six conduction edges by internal photoemission were from 0.4 eV too low to 1.4 eV too high. These figures are from before hydrogen was tethered to the anions in the melt. The channel's gap, which the barrier for electrons subtracts, is unchecked, as are the density, the permittivity and the bonds.", "properties": {}}, "caveats": ["The barriers rest on the dipoles of the film's faces, which the potential and the assumed amount of hydrogen set, and the standard errors leave that out. The potential feels no long-range field, and nothing keeps a film unpolarised. So a stack's barriers are for the film's middle, between faces whose own can differ by 2 eV. An insulator that is grown on a sheet may meet it quite differently, and its screening of the sheet's gap isn't included.", "A stack has a gap if r²SCAN gives it over 0.3 eV at its one k-point. The others are averaged in, and the mean is unsound if they are the majority.", "By our own rule, a cell is partly crystallised if its cations' strongest Bragg peak is over half a perfect crystal's. Glassy ones have 0.15 to 0.4 of it, and some lie between.", "The hybrid's gaps of these glasses can miss those of real films by about 2 eV either way. Silica's is 9.9 eV against a measured 8.9 (Afanas'ev and Stesmans, 2000).", "The quick quench leaves defects in some films, such as molecules of water, or silicon with under four anions."], "this_stack": {"electron_barrier_ev": -0.143, "hole_barrier_ev": 3.724, "r2scan_gap_at_one_k_point_ev": 1.012}, "mean_of_all_stacks": {"electron_barrier_ev": 0.132, "hole_barrier_ev": 3.449, "percent_with_a_gap": 100.0}, "partly_crystallised": false, "strongest_bragg_peak_of_the_cations": 0.254, "closest_pair_across_without_hydrogen": {"atoms": "Se–O", "angstrom": 3.12}, "hydrogens_on_no_anion": 0, "oxygens_with_two_or_more_hydrogens": 1, "quench_ps": 14.1, "structure_from_learned_potential": {"lattice_angstrom": [[11.424, 0.0, 0.0], [-5.712, 9.894, 0.0], [0.0, 0.0, 23.753]], "sites_fractional": [["W", 0.1694, 0.65, 0.0554], ["Se", 0.8363, 0.3168, 0.985], ["Se", 0.837, 0.3148, 0.1244], ["W", 0.3366, 0.9835, 0.055], ["Se", 0.0012, 0.6486, 0.9864], ["Se", 0.003, 0.6496, 0.1257], ["W", 0.1712, 0.1499, 0.054], ["Se", 0.8369, 0.8162, 0.9853], ["Se", 0.8367, 0.8176, 0.1255], ["W", 0.3374, 0.4839, 0.0546], ["Se", 0.0034, 0.1493, 0.9845], ["Se", 0.0053, 0.1503, 0.1237], ["W", 0.5042, 0.8173, 0.0555], ["Se", 0.1703, 0.4843, 0.9847], ["Se", 0.1696, 0.4832, 0.1243], ["W", 0.5045, 0.3168, 0.0543], ["Se", 0.1692, 0.9815, 0.9848], ["Se", 0.1703, 0.9842, 0.1249], ["W", 0.67, 0.6501, 0.0556], ["Se", 0.3378, 0.3175, 0.9842], ["Se", 0.3381, 0.3164, 0.1234], ["W", 0.8363, 0.983, 0.0548], ["Se", 0.5046, 0.6511, 0.9852], ["Se", 0.5027, 0.6498, 0.1254], ["W", 0.6693, 0.149, 0.0548], ["Se", 0.3372, 0.8165, 0.9856], ["Se", 0.3364, 0.817, 0.1252], ["W", 0.8357, 0.4825, 0.0559], ["Se", 0.503, 0.1493, 0.9845], ["Se", 0.5032, 0.1503, 0.1246], ["W", 0.0029, 0.8162, 0.0556], ["Se", 0.6714, 0.4845, 0.9851], ["Se", 0.6691, 0.4827, 0.1255], ["W", 0.0037, 0.3164, 0.0543], ["Se", 0.6699, 0.9828, 0.985], ["Se", 0.6709, 0.984, 0.1253], ["O", 0.8987, 0.8388, 0.5979], ["O", 0.8273, 0.0616, 0.6902], ["O", 0.725, 0.157, 0.8084], ["O", 0.0765, 0.8809, 0.3756], ["O", 0.8438, 0.4166, 0.2475], ["O", 0.6186, 0.2012, 0.4438], ["O", 0.19, 0.728, 0.5693], ["Nb", 0.042, 0.241, 0.5174], ["Nb", 0.31, 0.1822, 0.5643], ["O", 0.1053, 0.4588, 0.8238], ["O", 0.271, 0.6289, 0.4926], ["O", 0.1418, 0.1185, 0.5215], ["O", 0.4477, 0.775, 0.5701], ["O", 0.3727, 0.4317, 0.3263], ["Zr", 0.0596, 0.8234, 0.5728], ["O", 0.0206, 0.3778, 0.5689], ["Nb", 0.5429, 0.875, 0.6287], ["Nb", 0.8844, 0.9289, 0.6803], ["O", 0.4809, 0.5582, 0.6171], ["O", 0.8806, 0.468, 0.8237], ["O", 0.9512, 0.6334, 0.5334], ["Zr", 0.107, 0.6366, 0.8088], ["O", 0.6795, 0.9895, 0.4395], ["O", 0.7176, 0.5091, 0.4725], ["Zr", 0.5258, 0.0203, 0.3957], ["O", 0.3194, 0.8479, 0.4074], ["O", 0.2269, 0.3749, 0.5174], ["O", 0.8581, 0.6966, 0.2686], ["O", 0.0393, 0.3875, 0.4615], ["Nb", 0.6643, 0.1367, 0.5148], ["Zr", 0.3886, 0.0738, 0.6776], ["Nb", 0.3217, 0.4405, 0.6627], ["O", 0.8078, 0.312, 0.6274], ["Zr", 0.6642, 0.35, 0.6361], ["Nb", 0.8585, 0.5355, 0.3027], ["Nb", 0.5519, 0.3307, 0.4826], ["O", 0.31, 0.7238, 0.8075], ["O", 0.8855, 0.1465, 0.2439], ["O", 0.2378, 0.5721, 0.3657], ["Zr", 0.3894, 0.561, 0.5397], ["O", 0.0192, 0.1812, 0.7852], ["Zr", 0.0672, 0.535, 0.5204], ["Nb", 0.929, 0.8321, 0.3237], ["O", 0.2363, 0.0104, 0.6029], ["O", 0.277, 0.2548, 0.7998], ["O", 0.7213, 0.5316, 0.6064], ["Zr", 0.9274, 0.2428, 0.6429], ["O", 0.422, 0.7223, 0.6883], ["O", 0.657, 0.2894, 0.5429], ["O", 0.2748, 0.0433, 0.7411], ["O", 0.9774, 0.0964, 0.4477], ["O", 0.0897, 0.9706, 0.8448], ["O", 0.1711, 0.8922, 0.4955], ["O", 0.2256, 0.3473, 0.2325], ["O", 0.6224, 0.1741, 0.2564], ["O", 0.4594, 0.3837, 0.5314], ["Nb", 0.8849, 0.6497, 0.4536], ["O", 0.0213, 0.5975, 0.439], ["O", 0.6811, 0.8316, 0.6382], ["O", 0.0659, 0.0318, 0.6827], ["O", 0.9965, 0.721, 0.7728], ["O", 0.2917, 0.4794, 0.7416], ["O", 0.4919, 0.3526, 0.4116], ["O", 0.8344, 0.3942, 0.3571], ["Zr", 0.3081, 0.8233, 0.4945], ["O", 0.8952, 0.9264, 0.7602], ["Nb", 0.0815, 0.3568, 0.7596], ["O", 0.8297, 0.9884, 0.8695], ["Zr", 0.0297, 0.4549, 0.3841], ["O", 0.2603, 0.881, 0.2959], ["Nb", 0.3024, 0.7553, 0.3303], ["O", 0.7, 0.0914, 0.3444], ["Nb", 0.4591, 0.3244, 0.3341], ["O", 0.307, 0.6462, 0.2633], ["O", 0.0575, 0.398, 0.2974], ["O", 0.1146, 0.5959, 0.7197], ["O", 0.3857, 0.9031, 0.6561], ["Nb", 0.4488, 0.392, 0.7827], ["O", 0.0693, 0.9709, 0.2805], ["O", 0.2343, 0.1248, 0.389], ["O", 0.6238, 0.4207, 0.304], ["O", 0.4814, 0.8574, 0.3344], ["O", 0.0604, 0.739, 0.6507], ["O", 0.4578, 0.4011, 0.7036], ["Zr", 0.1035, 0.0038, 0.4499], ["O", 0.2561, 0.5428, 0.6143], ["Zr", 0.7894, 0.0246, 0.7933], ["O", 0.7838, 0.4658, 0.7101], ["O", 0.4965, 0.5611, 0.8124], ["O", 0.5754, 0.3437, 0.8045], ["O", 0.4897, 0.9737, 0.4905], ["O", 0.8378, 0.189, 0.5047], ["O", 0.3909, 0.1511, 0.5], ["Nb", 0.2436, 0.472, 0.2902], ["Nb", 0.2393, 0.0288, 0.3232], ["Nb", 0.8289, 0.058, 0.3938], ["O", 0.9671, 0.1387, 0.583], ["O", 0.463, 0.2209, 0.6168], ["Zr", 0.1203, 0.0631, 0.7736], ["O", 0.1152, 0.3295, 0.6779], ["O", 0.9136, 0.3197, 0.7315], ["O", 0.9209, 0.8228, 0.4728], ["O", 0.5872, 0.6631, 0.5212], ["Zr", 0.7241, 0.3081, 0.7726], ["O", 0.2733, 0.2882, 0.6186], ["O", 0.5827, 0.2017, 0.7061], ["O", 0.4489, 0.1206, 0.3466], ["O", 0.6142, 0.8627, 0.7757], ["Zr", 0.8324, 0.2494, 0.2929], ["Zr", 0.4438, 0.6918, 0.773], ["Nb", 0.9192, 0.6501, 0.7059], ["O", 0.631, 0.0426, 0.5898], ["O", 0.3241, 0.1906, 0.279], ["O", 0.8345, 0.9183, 0.3505], ["Zr", 0.689, 0.6791, 0.5906], ["O", 0.0394, 0.6187, 0.3219], ["O", 0.8113, 0.7244, 0.6925], ["O", 0.8438, 0.658, 0.3742], ["Zr", 0.2336, 0.6909, 0.654], ["O", 0.9398, 0.2371, 0.3687], ["O", 0.1294, 0.7572, 0.8749], ["H", 0.256, 0.2822, 0.2396], ["H", 0.6198, 0.2458, 0.2358], ["H", 0.5499, 0.1421, 0.285], ["H", 0.975, 0.1651, 0.2338], ["H", 0.0962, 0.8915, 0.8558], ["H", 0.898, 0.9625, 0.8731], ["H", 0.8936, 0.4179, 0.8535], ["H", 0.2167, 0.8019, 0.8928]]}, "structure_after_r2scan": {"lattice_angstrom": [[11.424, 0.0, 0.0], [-5.712, 9.894, 0.0], [0.0, 0.0, 23.753]], "sites_fractional": [["W", 0.146, 0.6054, 0.05], ["Se", 0.8132, 0.272, 0.98], ["Se", 0.8141, 0.272, 0.1204], ["W", 0.3132, 0.939, 0.0506], ["Se", 0.979, 0.6048, 0.9799], ["Se", 0.9801, 0.6056, 0.121], ["W", 0.1472, 0.1055, 0.0502], ["Se", 0.8132, 0.772, 0.98], ["Se", 0.8135, 0.7723, 0.1207], ["W", 0.3135, 0.439, 0.0503], ["Se", 0.9802, 0.1053, 0.9798], ["Se", 0.9807, 0.1057, 0.1201], ["W", 0.4805, 0.7725, 0.0506], ["Se", 0.147, 0.439, 0.9797], ["Se", 0.1461, 0.4394, 0.1201], ["W", 0.4809, 0.2722, 0.0501], ["Se", 0.1467, 0.9392, 0.9804], ["Se", 0.1464, 0.9387, 0.1209], ["W", 0.6468, 0.6054, 0.0505], ["Se", 0.314, 0.2725, 0.9797], ["Se", 0.3144, 0.2718, 0.12], ["W", 0.813, 0.9387, 0.0502], ["Se", 0.4804, 0.6059, 0.9801], ["Se", 0.4799, 0.6053, 0.1208], ["W", 0.6466, 0.1048, 0.0504], ["Se", 0.3137, 0.7725, 0.9802], ["Se", 0.3129, 0.7717, 0.1207], ["W", 0.8135, 0.4389, 0.0506], ["Se", 0.4801, 0.1051, 0.98], ["Se", 0.4802, 0.1054, 0.1209], ["W", 0.98, 0.7719, 0.0504], ["Se", 0.6473, 0.4391, 0.98], ["Se", 0.6469, 0.4386, 0.121], ["W", 0.9804, 0.2723, 0.05], ["Se", 0.6464, 0.9386, 0.9799], ["Se", 0.6471, 0.9389, 0.1211], ["O", 0.9101, 0.8408, 0.6065], ["O", 0.8134, 0.0767, 0.6885], ["O", 0.7227, 0.1804, 0.8046], ["O", 0.0908, 0.9128, 0.387], ["O", 0.8707, 0.4305, 0.2582], ["O", 0.6151, 0.2078, 0.4467], ["O", 0.2013, 0.7479, 0.5654], ["Nb", 0.0343, 0.2089, 0.526], ["Nb", 0.3131, 0.2132, 0.5678], ["O", 0.0977, 0.4841, 0.8233], ["O", 0.2989, 0.6273, 0.4988], ["O", 0.1214, 0.0752, 0.5399], ["O", 0.4541, 0.8114, 0.5839], ["O", 0.3912, 0.4432, 0.3261], ["Zr", 0.0859, 0.8618, 0.5704], ["O", 0.031, 0.3529, 0.5717], ["Nb", 0.5615, 0.9067, 0.6395], ["Nb", 0.8896, 0.9544, 0.6728], ["O", 0.4931, 0.5796, 0.6157], ["O", 0.8788, 0.4965, 0.8192], ["O", 0.9576, 0.5949, 0.5413], ["Zr", 0.1004, 0.6586, 0.7976], ["O", 0.6568, 0.9943, 0.4469], ["O", 0.7289, 0.5076, 0.4785], ["Zr", 0.5302, 0.0313, 0.3882], ["O", 0.3409, 0.8535, 0.4075], ["O", 0.2303, 0.3185, 0.5167], ["O", 0.8669, 0.7078, 0.2871], ["O", 0.0691, 0.3882, 0.4699], ["Nb", 0.6615, 0.1302, 0.5154], ["Zr", 0.3925, 0.091, 0.6791], ["Nb", 0.3293, 0.4827, 0.669], ["O", 0.8272, 0.3418, 0.6226], ["Zr", 0.672, 0.3646, 0.6321], ["Nb", 0.8852, 0.5502, 0.3127], ["Nb", 0.5653, 0.3397, 0.4797], ["O", 0.3084, 0.749, 0.8019], ["O", 0.9014, 0.1523, 0.2521], ["O", 0.2622, 0.5926, 0.3681], ["Zr", 0.3957, 0.5339, 0.5397], ["O", 0.0133, 0.2015, 0.7868], ["Zr", 0.097, 0.5299, 0.5307], ["Nb", 0.925, 0.8375, 0.3447], ["O", 0.2572, 0.0284, 0.6068], ["O", 0.2739, 0.2768, 0.8021], ["O", 0.744, 0.5603, 0.6111], ["Zr", 0.9313, 0.2609, 0.6473], ["O", 0.4104, 0.6927, 0.6864], ["O", 0.6475, 0.2803, 0.5451], ["O", 0.2779, 0.0762, 0.7392], ["O", 0.9991, 0.0941, 0.4551], ["O", 0.0816, 0.9809, 0.8391], ["O", 0.1904, 0.8997, 0.4916], ["O", 0.2494, 0.3758, 0.2312], ["O", 0.655, 0.186, 0.2549], ["O", 0.4795, 0.3962, 0.5355], ["Nb", 0.9123, 0.6439, 0.4705], ["O", 0.0615, 0.6084, 0.4485], ["O", 0.6943, 0.857, 0.6267], ["O", 0.0715, 0.0588, 0.6791], ["O", 0.9885, 0.726, 0.7518], ["O", 0.2951, 0.4951, 0.751], ["O", 0.5049, 0.3744, 0.4132], ["O", 0.8675, 0.4136, 0.3674], ["Zr", 0.3194, 0.8204, 0.4931], ["O", 0.8977, 0.9551, 0.7532], ["Nb", 0.0856, 0.3801, 0.7625], ["O", 0.7878, 0.968, 0.8544], ["Zr", 0.0612, 0.462, 0.394], ["O", 0.2532, 0.9009, 0.3016], ["Nb", 0.2997, 0.7664, 0.3276], ["O", 0.7197, 0.1026, 0.3526], ["Nb", 0.4736, 0.3287, 0.335], ["O", 0.3123, 0.6592, 0.265], ["O", 0.08, 0.401, 0.3079], ["O", 0.1381, 0.6045, 0.7144], ["O", 0.3963, 0.9142, 0.6725], ["Nb", 0.4433, 0.4182, 0.785], ["O", 0.0475, 0.9789, 0.2918], ["O", 0.2577, 0.1619, 0.3824], ["O", 0.6436, 0.4258, 0.3105], ["O", 0.4792, 0.8894, 0.3222], ["O", 0.0664, 0.7478, 0.645], ["O", 0.4561, 0.4334, 0.7054], ["Zr", 0.1674, 0.0514, 0.454], ["O", 0.2501, 0.556, 0.6052], ["Zr", 0.7792, 0.0454, 0.7828], ["O", 0.7846, 0.4838, 0.7058], ["O", 0.5025, 0.592, 0.8148], ["O", 0.572, 0.3677, 0.8006], ["O", 0.4792, 0.9938, 0.5038], ["O", 0.8429, 0.1738, 0.4972], ["O", 0.3608, 0.1708, 0.4928], ["Nb", 0.2656, 0.4871, 0.2923], ["Nb", 0.2266, 0.0478, 0.3176], ["Nb", 0.8328, 0.0734, 0.4125], ["O", 0.9437, 0.1141, 0.593], ["O", 0.4623, 0.2455, 0.6196], ["Zr", 0.1157, 0.0852, 0.7723], ["O", 0.1279, 0.3523, 0.6812], ["O", 0.9189, 0.3405, 0.7296], ["O", 0.9369, 0.8043, 0.4977], ["O", 0.5837, 0.6646, 0.5177], ["Zr", 0.7247, 0.3367, 0.7718], ["O", 0.2891, 0.3343, 0.6162], ["O", 0.5935, 0.2241, 0.7017], ["O", 0.4671, 0.1459, 0.3491], ["O", 0.6021, 0.8935, 0.7492], ["Zr", 0.8598, 0.26, 0.3007], ["Zr", 0.4451, 0.7149, 0.7735], ["Nb", 0.894, 0.6697, 0.686], ["O", 0.646, 0.0671, 0.5952], ["O", 0.3362, 0.2018, 0.2741], ["O", 0.8288, 0.9223, 0.3729], ["Zr", 0.6925, 0.6956, 0.5869], ["O", 0.0704, 0.6401, 0.3259], ["O", 0.7872, 0.7473, 0.6944], ["O", 0.8793, 0.6707, 0.3896], ["Zr", 0.2442, 0.714, 0.6494], ["O", 0.9538, 0.2417, 0.3803], ["O", 0.1193, 0.7759, 0.8635], ["H", 0.2778, 0.3082, 0.2326], ["H", 0.6528, 0.2582, 0.2345], ["H", 0.5672, 0.1341, 0.2726], ["H", 0.961, 0.1258, 0.2352], ["H", 0.0816, 0.8981, 0.8511], ["H", 0.8517, 0.9379, 0.8619], ["H", 0.8908, 0.4584, 0.8537], ["H", 0.2046, 0.8235, 0.883]]}, "definitions": "The barrier for holes is the channel's valence edge less the insulator's, and that for electrons is the insulator's conduction edge less the channel's. By our own rule, the glass's valence edge passes over one filled level for every 20 anions, which in oxides usually puts it 0.2 to 0.7 eV under the highest, and with nitrogen can put it further. Its conduction edge passes over up to as many empty levels that are spread over fewer than ten atoms.", "run_times": ["r²SCAN and HSE06 on the channel in our DFT code, 2 runs (3 to 12 atoms): 24 to 45 s each on 16 vCPUs (AMD EPYC, Intel Xeon).", "melt, quench and vibrations of the glass with PET-MAD, 6 runs (104 atoms): 1,375 to 3,407 s each on 4 vCPUs (AMD EPYC).", "r²SCAN relaxation of the glass in our DFT code, 6 runs (104 atoms): 131 to 710 s each on 16 vCPUs (AMD EPYC, Intel Xeon).", "levels of the glass in our DFT code, once with HSE06 and twice with dielectric-dependent PBE0, 6 runs (104 atoms): 234 to 483 s each on 16 vCPUs (AMD EPYC, Intel Xeon).", "melt and quench of the film with PET-MAD, 16 runs (129 atoms): 1,500 to 3,827 s each on 4 vCPUs (AMD EPYC, Intel Xeon).", "relaxation of the sheet on the film with PET-MAD and D3, 16 runs (165 atoms): 243 to 749 s each on 4 vCPUs (AMD EPYC, Intel Xeon).", "r²SCAN+rVV10 relaxation of the stack in our DFT code, 16 runs (165 atoms): 70 to 288 s each on 16 vCPUs (AMD EPYC, Intel Xeon)."]}